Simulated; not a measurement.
{"formula": "Sr2YMn2O7", "space_group": "P2_1/m", "property": "relaxed structure and formation energy", "method": {"name": "r²SCAN+U (U = 1.7 eV on Mn)", "program": "dft", "known_error": "On oxides and halides with a U in our tests, it missed measured formation enthalpies by 0.03 eV per atom and volumes by 1% on average. Its competing phases and elements may have used any of our builds. Put on one zero, their energies agreed within 0.13 meV per atom in nine of ten, but about one magnetic run in fifty ended in another state."}, "notes": ["A learned potential took the relaxation's first steps, and DFT finished it. No distortion of lower symmetry was looked for, except any that an order of spins or orbitals brings, so the crystal may be unstable against one.", "The hull is built from a list of measured and predicted phases of these elements, in the same method. Most of those were relaxed by a learned potential and then loosely by DFT, which in a few left the potential's cell as it was.", "The energies of the metals with a U, and of O₂, F₂ and Cl₂, each have a shift that is fitted to measured formation enthalpies.", "The states at the Fermi level are averaged over about 0.1 eV.", "A label such as Sr1 counts that element's sites, in the structure's order.", "The formation energy is relative to fcc Sr (ferromagnetic in r²SCAN, unlike the real metal; the moments lower that metal by about 8 meV per Sr atom), hcp Y (ferromagnetic in r²SCAN, unlike the real metal; the moments lower that metal by about 40 meV per Y atom), Mn's fitted energy and O₂'s fitted energy.", "Our list of phases has no other structure of this formula, so none was compared.", "The relaxed crystal is itself among the listed phases, one from the Materials Project.", "r²SCAN+U can choose the wrong magnetic order, or give one to a crystal that really has none."], "caution": "Some of these results are doubtful; see the notes after them.", "values": {"formation_energy_eV_per_atom": -2.856, "energy_above_hull_meV_per_atom": 15, "band_gap_eV": 0.0, "states_at_fermi_level_per_eV_per_atom": 0.08, "unenhanced_sommerfeld_coefficient_mJ_per_K2_per_mol_of_atoms": 0.18, "density_g_per_cm3": 5.54, "volume_Å3_per_atom": 12.15, "magnetic_order": "ferromagnetic", "kind_of_order_is_decided_in_this_method": false, "net_moment_μB_per_formula_unit": 7.0, "dimensions_of_bonding": 3, "is_polar": false, "nearest_neighbours_Å": {"Mn–O": 1.91, "Y–O": 2.26, "Sr–O": 2.36}, "neighbours": {"Sr1": "9 O at 2.36 to 2.99 Å", "Sr2": "12 O at 2.55 to 2.97 Å [SrO₁₂ cuboctahedron]", "Y": "8 O (6 at 2.26 to 2.44 and 2 at 2.77 Å) [1 more O at 3.25 Å]", "Mn1 and Mn2": "6 O at 1.91 to 2.06 Å [MnO₆ octahedron, angles 84 to 95°]", "O1": "1 Mn at 2.06 Å, 3 Y (1 at 2.26 and 2 at 2.77 Å) and 2 Sr at 2.59 and 2.99 Å", "O2": "2 Mn at 1.93 and 1.94 Å (167° apart) and 4 Sr (1 at 2.55, 2 at 2.73 and 1 at 2.97 Å)", "O3": "1 Mn at 1.91 Å, 1 Y at 2.30 Å and 3 Sr (1 at 2.36 and 2 at 2.74 Å)", "O4": "2 Mn at 1.93 and 1.96 Å (166° apart), 1 Y at 2.38 Å and 3 Sr (1 at 2.51, 1 at 2.83 and 1 at 2.96 Å)", "O5": "2 Mn at 1.93 and 1.96 Å (174° apart), 1 Y at 2.44 Å and 3 Sr (1 at 2.62, 1 at 2.64 and 1 at 2.68 Å)"}, "shortest_distances_of_other_pairs_Å": {"Y–Mn": 3.06, "Sr–Mn": 3.2, "Sr–Y": 3.5, "Sr–Sr": 3.58, "Mn–Mn": 3.84, "Y–Y": 3.87}, "lowest_mixture_of_other_formulas": [{"formula": "Sr7Mn4O15", "space_group": "P2_1/c", "share_of_atoms": 0.542, "formation_energy_eV_per_atom": -2.709, "structure_is_from": "the Materials Project"}, {"formula": "YMnO3", "space_group": "P6_3cm", "share_of_atoms": 0.312, "formation_energy_eV_per_atom": -3.046, "structure_is_from": "the Materials Project"}, {"formula": "Sr2Mn2O5", "space_group": "Pbam", "share_of_atoms": 0.094, "formation_energy_eV_per_atom": -2.611, "structure_is_from": "the Materials Project"}, {"formula": "Y2O3", "space_group": "Ia-3", "share_of_atoms": 0.052, "formation_energy_eV_per_atom": -3.96, "structure_is_from": "the Materials Project"}], "energy_above_that_mixture_meV_per_atom": 15}, "structure": {"cell": {"a": 5.517, "b": 5.441, "c": 10.075, "beta": 105.47}, "sites": [["Sr", "2e", 0.0741, 0.25, 0.1306], ["Sr", "2e", 0.2519, 0.25, 0.4993], ["Y", "2e", 0.455, 0.25, 0.8591], ["Mn", "2e", 0.6527, 0.25, 0.3011], ["Mn", "2e", 0.8504, 0.25, 0.6968], ["O", "2e", 0.5178, 0.25, 0.0899], ["O", "2e", 0.7898, 0.25, 0.4986], ["O", "2e", 0.8843, 0.25, 0.8908], ["O", "4f", 0.1228, 0.0103, 0.7204], ["O", "4f", 0.4128, 0.5036, 0.3111]], "relaxed_in": "r²SCAN+U (U = 1.7 eV on Mn)", "before_relaxation": {"source": "a calculated one from the Materials Project", "space_group": "P2_1/m", "cell": {"a": 5.668, "b": 5.53, "c": 10.067, "beta": 105.56}, "sites": [["Sr", "2e", 0.0784, 0.25, 0.1306], ["Sr", "2e", 0.2531, 0.25, 0.5005], ["Y", "2e", 0.4576, 0.25, 0.8587], ["Mn", "2e", 0.652, 0.25, 0.2989], ["Mn", "2e", 0.851, 0.25, 0.6965], ["O", "2e", 0.5084, 0.25, 0.0894], ["O", "2e", 0.801, 0.25, 0.4979], ["O", "2e", 0.8768, 0.25, 0.8907], ["O", "4f", 0.1318, 0.0083, 0.7272], ["O", "4f", 0.4183, 0.5007, 0.3142]]}}, "notes_on_the_results": {"notes": ["Through its 9 O, Sr1 shares faces with 1 Sr, 2 Y and 4 Mn, edges with 2 Sr and 3 Y, and corners with 8 Sr, 1 Y and 1 Mn. Through its 12 O, Sr2 shares faces with 5 Sr, 1 Y and 8 Mn, and corners with 8 Sr and 4 Y. Through its 8 O, Y shares faces with 3 Sr and 3 Mn, edges with 3 Sr, 2 Y and 1 Mn, and corners with 5 Sr, 2 Y and 1 Mn. Through its 6 O, Mn1 shares faces with 6 Sr and 2 Y, and corners with 1 Y and 5 Mn (Mn–O–Mn 166 to 174°). Through its 6 O, Mn2 shares faces with 6 Sr and 1 Y, an edge with 1 Y, and corners with 1 Sr and 5 Mn (Mn–O–Mn 166 to 174°).", "The magnetic order is undecided, since the lowest states are too close to rank with confidence.", "Occupations of the d shells' natural orbitals, out of 1 for each spin, with U = 1.7 eV on Mn: Mn1, majority 1.00 × 2, 0.99, 0.66, 0.61 and minority 0.24 × 2, 0.11, 0.10 × 2; Mn2, majority 1.00 × 2, 0.99, 0.71, 0.57 and minority 0.26, 0.22, 0.11 × 2, 0.09.", "The electrons with a U may settle in several states, and this is the lowest that a search found in this cell.", "The crystal comes out as a metal with its U, which suits insulators: a U favours moments, and an order of charges or orbitals that would open a gap can be missed."]}, "run_times": {"relaxation_and_ground_state": ["The learned potential PET-OMat, first guess at the structure, which DFT may not use (24 atoms): 9 s on 4 vCPUs (Intel Xeon).", "r²SCAN+U single point, 12 runs (24 atoms, spin-polarised): from 18 s (24 k-points, light settings) to 41 s (36 k-points) on 4 vCPUs (AMD EPYC), summing to 5.5 min.", "r²SCAN+U single point, 34 runs (spin-polarised): from 17 s (24 atoms, 90 k-points, light settings) to 2.8 min (48 atoms, 45 k-points, light settings) on 16 vCPUs (AMD EPYC), summing to 28 min.", "r²SCAN+U search for the lowest filling of the orbitals, 2 runs (24 atoms, 12 k-points, spin-polarised, light settings): 20 to 70 s each on 4 vCPUs (AMD EPYC).", "r²SCAN+U relaxation, 4 runs (spin-polarised): from 58 s (24 atoms, 140 k-points, 7 steps) to 3.3 min (48 atoms, 64 k-points, 10 steps) on 16 vCPUs (AMD EPYC), summing to 8.1 min.", "r²SCAN+U single point with band energies, 2 runs (24 atoms, 324 k-points, spin-polarised): 49 s (bands at 20 k-points) and 1.8 min (bands at 218 k-points) on 16 vCPUs (AMD EPYC).", "Together these used 11 vCPU-hours."]}}